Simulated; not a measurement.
{"formula": "CeZnGeH", "space_group": "P3m1", "property": "electric field gradients and quadrupole couplings", "method": {"name": "r²SCAN", "program": "dft", "known_error": "In our tests on 74 crystals, none a known magnet or with a U, 83 quadrupole couplings lay typically 10% from the measured ones, but small ones can be far off, and in four salts with nearly degenerate d orbitals Fe's Mössbauer splittings were mostly 1.6 to 3 times too large."}, "notes": ["The gradients are for atoms at rest. Vzz is the tensor's principal value of largest size. A coupling is the size of eQVzz/h, for the isotope's tabulated quadrupole moment Q (Stone, IAEA, INDC(NDS)-0833, 2021).", "Spin–orbit coupling is left out, which can move the gradients at and beside Ce. In our tests it moved some heavy elements' by next to nothing, and Bi's in Bi₂Se₃ by over half.", "The gradients are those of the magnetic state, whose order, uneven filling of the orbitals or slight distortion can give a site a gradient or an asymmetry that the structure's symmetry forbids. Where it makes a site's atoms differ, the largest is given. An NQR line leaves out the hyperfine field of that order, which would split it.", "Our tests had no ²H.", "The remaining notes are on the crystal's structure and ground state.", "r²SCAN leaves the 4f electron of trivalent Ce at the Fermi level, which can make an insulator a metal. A partly filled 4f shell has several states in r²SCAN, and a calculation can end in one that is up to 0.1 eV per atom above the lowest.", "Beside the open 4f shell of trivalent Ce, Eu or Yb, the gap in r²SCAN usually opens at the 4f levels, and was 4 to 8 times too narrow in our tests on five oxides.", "r²SCAN can choose the wrong magnetic order, or give one to a crystal that really has none."], "structure": {"cell": {"a": 4.226, "c": 4.392}, "sites": [["Ce", "1a", 0, 0, 0], ["Zn", "1b", "1/3", "2/3", 0.4713], ["Ge", "1c", "2/3", "1/3", 0.5389], ["H", "1b", "1/3", "2/3", 0.0585]], "relaxed_in": "r²SCAN", "starting_structure": "a calculated one, made by putting other elements into a structure from the Materials Project or the Crystallography Open Database and relaxing it with the learned potential PET-OMat"}, "values": {"sites": {"Ce": {"Vzz_1e21_V_per_m2": null}, "Zn": {"Vzz_1e21_V_per_m2": 3.37, "asymmetry": 0.0, "Vzz_axis": "along c (towards a neighbouring H)", "isotope": "67Zn", "quadrupole_coupling_size_MHz": 9.93, "highest_NQR_line_MHz": 2.98}, "Ge": {"Vzz_1e21_V_per_m2": -2.72, "asymmetry": 0.01, "isotope": "73Ge", "quadrupole_coupling_size_MHz": 12.9, "highest_NQR_line_MHz": 2.15}, "H": {"Vzz_1e21_V_per_m2": 0.045, "asymmetry": 0.04, "isotope": "2H", "quadrupole_coupling_size_MHz": 0.0031, "highest_NQR_line_MHz": 0.0024}}}, "ground_state": {"method": "r²SCAN", "program": "dft", "energy_above_hull_meV_per_atom": 0, "magnetic_order": "antiferromagnetic"}, "notes_on_the_results": {"notes": ["In 10²¹ V/m², Vzz comes out as +3.44 (asymmetry 0.04) at Ce. That isn't given as a value, since the f shell may be partly filled, and this calculation can't be relied on for which of its orbitals are filled.", "Among the atoms of Zn, Vzz lies along 2 different directions."]}, "run_times": {"this_property": ["r²SCAN single point with electric field gradients (16 atoms, 288 k-points, spin-polarised): 11 min on 16 vCPUs (Intel Xeon)."]}}